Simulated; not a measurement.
{"formula": "NaTlMgI4", "space_group": "P2_1/m", "property": "relaxed structure and formation energy", "method": {"name": "r²SCAN+rVV10", "program": "our DFT code"}, "notes": ["A learned potential took the relaxation's first steps, and DFT finished it. No distortion of lower symmetry was looked for, except any that an order of spins or orbitals brings, so the crystal may be unstable against one.", "The values with spin–orbit coupling rest on a further run, with no atom moved. All the others leave it out. In our tests on six compounds, our DFT code and VASP differed by 0.01 eV per atom on average in the coupling's effect on the formation energy.", "The hull is built from a list of measured and predicted phases of these elements, in the same method. Most of those were relaxed by a learned potential and then loosely by DFT, which in a few left the potential's cell as it was.", "Without spin–orbit coupling, which lowers free atoms of Tl, Pb, Bi and Po, the cohesive energy is too high.", "A label such as I1 counts that element's sites, in the structure's order.", "The formation energy is relative to bcc Na, hcp Tl, hcp Mg and solid I₂.", "Our list of phases has no other structure of this formula, so none was compared.", "Without spin–orbit coupling, the gap in r²SCAN+rVV10 of a halide of Tl or Pb is typically about 10% too narrow.", "With spin–orbit coupling a gap in r²SCAN+rVV10 is usually too narrow, so it needn't be nearer the real one than the gap without."], "structure": {"cell": {"a": 7.601, "b": 8.043, "c": 9.175, "beta": 106.58}, "sites": [["Na", "2e", 0.2338, 0.25, 0.0658], ["Tl", "2e", 0.2128, 0.25, 0.55], ["Mg", "2e", 0.7649, 0.25, 0.181], ["I", "2e", 0.5408, 0.25, 0.8942], ["I", "2e", 0.5736, 0.25, 0.3873], ["I", "4f", -0.0114, 0.0063, 0.7679]], "relaxed_in": "r²SCAN+rVV10", "before_relaxation": {"source": "a calculated one from the Alexandria database", "space_group": "P2_1/m", "cell": {"a": 7.865, "b": 8.294, "c": 9.35, "beta": 106.34}, "sites": [["Na", "2e", 0.232, 0.25, 0.0666], ["Tl", "2e", 0.2151, 0.25, 0.5497], ["Mg", "2e", 0.7557, 0.25, 0.1792], ["I", "2e", 0.5348, 0.25, 0.8972], ["I", "2e", 0.5583, 0.25, 0.3759], ["I", "4f", 0.0032, 0.0011, 0.769]]}}, "values": {"formation_energy_eV_per_atom": -1.095, "energy_above_hull_meV_per_atom": 60, "cohesive_energy_eV_per_atom": 2.68, "band_gap_eV": 3.63, "gap_is_direct": false, "least_direct_gap_eV": 3.83, "density_g_per_cm3": 4.69, "volume_Å3_per_atom": 38.4, "magnetic_order": "none", "formation_energy_with_spin_orbit_eV_per_atom": -1.057, "band_gap_with_spin_orbit_eV": 3.15, "least_direct_gap_with_spin_orbit_eV": 3.29, "dimensions_of_bonding": 3, "is_polar": false, "nearest_neighbours_Å": {"Mg–I": 2.7, "Na–I": 3.17, "Tl–I": 3.42}, "neighbours": {"Na": "6 I at 3.17 to 3.45 Å [NaI₆ trigonal prism]", "Tl": "6 I at 3.42 to 3.56 Å [TlI₆ trigonal prism]", "Mg": "4 I (2 at 2.70 and 2 at 2.73 Å) [MgI₄ tetrahedron, angles 98 to 112°]", "I1": "1 Mg at 2.70 Å, 1 Na at 3.17 Å and 1 Tl at 3.42 Å", "I2": "1 Mg at 2.70 Å, 1 Na at 3.32 Å and 1 Tl at 3.48 Å", "I3": "1 Mg at 2.73 Å, 2 Na at 3.30 and 3.45 Å and 2 Tl at 3.54 and 3.56 Å"}, "shortest_distances_of_other_pairs_Å": {"Na–Mg": 3.87}, "lowest_mixture_of_other_formulas": [{"formula": "Tl4MgI6", "space_group": "P4/mnc", "share_of_atoms": 0.393, "formation_energy_eV_per_atom": -0.868, "structure_is_by_analogy": true}, {"formula": "MgI2", "space_group": "P-3m1", "share_of_atoms": 0.321, "formation_energy_eV_per_atom": -1.223, "structure_is_from": "the Materials Project"}, {"formula": "NaI", "space_group": "Fm-3m", "share_of_atoms": 0.286, "formation_energy_eV_per_atom": -1.472, "structure_is_from": "the Materials Project"}], "energy_above_that_mixture_meV_per_atom": 60}, "notes_on_the_results": {"notes": ["Through its 6 I, Na shares faces with 2 Tl, edges with 2 Na and 2 Mg, and corners with 4 Tl and 2 Mg. Through its 6 I, Tl shares faces with 2 Na, edges with 2 Tl and 1 Mg, and corners with 4 Na and 4 Mg. Through its 4 I, Mg shares edges with 2 Na and 1 Tl, and corners with 2 Na and 4 Tl.", "No moments survive from a start with parallel spins.", "The band gap is indirect, from a point near k = (0.01, 0.22, 0.48) to a point near k = (0.33, 0, −0.05). The least direct gap lies at a point near k = (0.27, 0, −0.04). Here k is in the reciprocal axes of the conventional cell."], "on_the_method": {"known_error": "On compounds with a large volume per atom in our tests, it missed measured formation enthalpies by 0.06 eV per atom and volumes by 1.7% on average. Its competing phases and elements may have used any of our builds. Put on one zero, their energies agreed within 0.13 meV per atom in nine of ten, but about one magnetic run in fifty ended in another state."}}, "run_times": {"relaxation_and_ground_state": ["The learned potential PET-MAD, first guess at the structure, which DFT may not use (14 atoms): 10 s on 4 vCPUs (Intel Xeon).", "Our DFT code, r²SCAN+rVV10 single point (14 atoms, 3×3×3 k-mesh, spin-polarised): 7 s on 16 vCPUs (AMD EPYC).", "Our DFT code, r²SCAN+rVV10 single point (14 atoms, 18 k-points): 7 s on 4 vCPUs (AMD EPYC).", "Our DFT code, r²SCAN+rVV10 relaxation, 2 runs (14 atoms): 11 s (72 k-points, 2 steps) and 21 s (3×3×3 k-mesh, 7 steps) on 16 vCPUs.", "Our DFT code, r²SCAN+rVV10 single point with band energies, 3 runs (14 atoms, 3×3×3 k-mesh): from 9 s (bands at 57 k-points) to 18 s (bands at 35 k-points) on 16 vCPUs, summing to 38 s.", "Our DFT code, r²SCAN+rVV10+SOC single point with band energies, 2 runs (14 atoms, 18 k-points): 13 s (with a search for the band edges over many further k-points) and 40 s (bands at 16 k-points) on 16 vCPUs.", "Together these used 36 vCPU-minutes."]}}